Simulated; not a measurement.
{"formula": "Ti4WIr3", "space_group": "I4/mmm", "property": "plasma frequency and Fermi velocity", "method": {"name": "r²SCAN", "program": "The DFT code and BoltzTraP2 26.3.1", "known_error": "In our tests on 28 metals, its plasma frequencies missed the measured ones by 13% in the median and were mostly too high, most of all in the magnets Fe and FeSn, at 1.7 and 2.6 times the measured."}, "notes": ["BoltzTraP2 interpolated the bands from 2616 irreducible k-points. The sums over the Fermi surface are at 300 K, without spin–orbit coupling. The plasma frequency is Drude's, unscreened. All electrons are taken to have one mean free path λ, which isn't calculated. Correlations that make electrons heavier are left out."], "values": {"plasma_frequency_eV": 3.93, "rms_fermi_velocity_1e5_m_per_s": 4.15, "resistivity_times_mean_free_path_1e-16_ohm_m2": 13.9, "lowest_plasma_frequency_eV": 2.94, "highest_plasma_frequency_eV": 4.34, "resistivity_times_mean_free_path_along_best_axis_1e-16_ohm_m2": 11.3, "resistivity_times_mean_free_path_along_worst_axis_1e-16_ohm_m2": 25.7}, "structure": {"cell": {"a": 4.414, "c": 12.306}, "sites": [["Ti", "8g", 0, 0.5, 0.1243], ["W", "2a", 0, 0, 0], ["Ir", "2b", 0, 0, 0.5], ["Ir", "4e", 0, 0, 0.2524]], "relaxed_in": "r²SCAN", "starting_structure": "a calculated one from the Alexandria database"}, "ground_state": {"method": "r²SCAN", "program": "dft", "energy_above_hull_meV_per_atom": 0, "magnetic_order": "none"}, "notes_on_the_results": {"notes": ["The plasma frequency is 4.34 eV in the ab plane and 2.94 along c, with a root mean square of 3.93. On their own k-mesh, these sums have 0.51 states per eV and atom at the Fermi level.", "The resistivity times λ is 11.3 × 10⁻¹⁶ Ω m² in the ab plane and 25.7 along c, with a harmonic mean of 13.9."]}, "run_times": {"this_property": ["r²SCAN single point with band energies, 2 runs (8 atoms, 400 k-points): 21 s (bands at 161 k-points) and 22 s (bands at 87 k-points) on 4 vCPUs (AMD EPYC).", "r²SCAN single point with band energies, 8 runs (8 atoms, 400 k-points): from 9 s (bands at 320 k-points) to 30 s (bands at 1,308 k-points) on 16 vCPUs (AMD EPYC), summing to 2.3 min.", "BoltzTraP2, band interpolation and Boltzmann transport, 5 runs (8 atoms, 7 bands): from 5 s (87 irreducible k-points) to 62 s (2,616 irreducible k-points) on 4 vCPUs (AMD EPYC), summing to 92 s.", "Together these used 46 vCPU-minutes."]}}